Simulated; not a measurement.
{"formula": "CsTl2CaCl5", "space_group": "Immm", "property": "orbital make-up of the electronic states", "method": {"name": "r²SCAN+rVV10, with Löwdin's projections of the states", "program": "our DFT code", "known_error": "In our tests on 61 crystals, our DFT code and VASP agreed within 0.05 eV on a centre and 1 point on a share nine times in ten, but another choice of orbitals often changes a share by 10 to 60% of itself, and typically moves a centre by 0.1 eV, or by 0.3 for an early metal's d and 0.7 for a metal's p."}, "notes": ["Our DFT code projects the states on free atoms' orbitals, made orthogonal by Löwdin's method, and our own script averages over energy, so counts and shares are approximate.", "A shell's centre is the mean energy of the middle 80% of its filled states, over all its element's atoms, and its marks are the means around their 10% and 90% points. Its count includes its share of the bonds, so a formally empty shell has one too.", "Energies are from the valence-band top, and states are counted down to −17 eV. A shell may have gaps between its marks, so its centre is a mean and needn't be a level. Weight in a distant band can pull a mark far out, and the centre too.", "The shares of the highest filled and the lowest empty state are means over any states that are degenerate with them. Those within 0.3 eV can differ, since a flatter band nearby can outweigh that state.", "The rest of the states lies in shells that aren't named, such as most elements' outer s, or in no orbital, as between the atoms. Most metals' empty p shells aren't projected on, so their neighbours' counts and shares take in part of that weight.", "The empty d shell of Ca is projected on for the shares, and not for the counts.", "The empty d shell of Cs isn't projected on, so the other atoms' shares take in part of that weight.", "The d shell of Ca is wide enough to take in part of the neighbours' states, so its weight in the filled states can be too high.", "These states are calculated without spin–orbit coupling, which would split Cs 5p and Tl 6p.", "The remaining notes are on the crystal's structure and ground state.", "Without spin–orbit coupling, the gap in r²SCAN+rVV10 of a halide of Tl or Pb is typically about 10% too narrow.", "With spin–orbit coupling a gap in r²SCAN+rVV10 is usually too narrow, so it needn't be nearer the real one than the gap without."], "structure": {"cell": {"a": 5.203, "b": 7.499, "c": 15.221}, "sites": [["Cs", "2a", 0, 0, 0], ["Tl", "4j", 0.5, 0, 0.2901], ["Ca", "2c", 0.5, 0.5, 0], ["Cl", "2d", 0.5, 0, 0.5], ["Cl", "8l", 0, 0.2482, 0.3704]], "relaxed_in": "r²SCAN+rVV10", "starting_structure": "a calculated one from the Alexandria database"}, "values": {"filled_shells": {"Cs 5p": {"electrons_per_atom": 6.0, "centre_eV": -6.79, "lower_mark_eV": -6.8, "upper_mark_eV": -6.7}, "Tl 6s": {"electrons_per_atom": 2.0, "centre_eV": -3.0, "lower_mark_eV": -4.3, "upper_mark_eV": -0.4}, "Tl 6p": {"electrons_per_atom": 0.7, "centre_eV": null, "lower_mark_eV": null, "upper_mark_eV": -1.4}, "Cl 3p": {"electrons_per_atom": 5.6, "centre_eV": -1.58, "lower_mark_eV": -3.0, "upper_mark_eV": -0.7}}, "shares_within_0.3_eV_of_the_valence_band_top_percent": {"Cl 3p": 67, "Tl 6s": 30, "Ca 3d": 1, "the rest": 1}, "shares_within_0.3_eV_of_the_conduction_band_bottom_percent": {"Tl 6p": 73, "Cl 3p": 8, "Ca 3d": 4, "Tl 6s": 1, "the rest": 15}, "shares_of_the_highest_filled_state_percent": {"Cl 3p": 72, "Tl 6s": 27, "the rest": 1}, "shares_of_the_lowest_empty_state_percent": {"Tl 6p": 63, "Ca 3d": 3, "Tl 6s": 1, "Cl 3p": 1, "the rest": 32}}, "ground_state": {"method": "r²SCAN+rVV10", "program": "our DFT code", "energy_above_hull_meV_per_atom": 55, "magnetic_order": "none"}, "notes_on_the_results": {"notes": ["Part of Tl 6p lies far down, among the s bands, which pull its lower mark down to −13.7 eV, and can pull its centre too, which comes out at −4.20 eV, so neither is given as a value.", "The highest energy at which Cs 5p holds most of the states is −6.69 eV, and the next band begins 2.35 eV above that."]}, "run_times": {"this_property": ["Our DFT code, r²SCAN+rVV10 single point with density of states, 2 runs (9 atoms, 5×5×5 k-mesh, 11×11×11 k-mesh for the density of states): 39 to 50 s each on 16 vCPUs (Intel Xeon).", "Of these, the runs added for the analysis of the shells (methods run: r²SCAN+rVV10) used 10 vCPU-minutes.", "Of these, the runs added for the analysis of the band edges (methods run: r²SCAN+rVV10) used 13 vCPU-minutes.", "A calculation may also rest on runs that weren't added for it."]}}